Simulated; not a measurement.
{"film": "amorphous In–Ga oxide (In:Ga = 3:1)", "defect": "an oxygen vacancy", "method": "Plane-wave PAW DFT in VASP 6.6.1, with the potentials In_d, Ga_d_GW, Zn, O and H, at 450 eV, in a periodic amorphous cell of about 72 metal atoms, made self-consistent at the one k-point (¼, ¼, ¼). Each run begins with a rough one in PBEsol, which in a charged cell gives a BRMIX warning, as it starts from neutral atoms. Every run is a single point at a structure that r²SCAN relaxed in our DFT code, in a cell that a learned potential had quenched. A defect's structure is a minimum from a search about one site. It needn't be the lowest there, nor its charge the stable one. The cell has one defect for about 100 O, and a uniform background cancels any charge. Its O are matched to the perfect film's by the least movement, which also names any vacant site, and a distance from the defect is from the nearest of that site and its H. r²SCAN and LAK are meta-GGAs, and HSE06 is a screened hybrid. A shift is a core electron's binding energy, as XPS sees it, less its element's mean in the perfect cell. An initial-state shift has no hole, and is that of the depth of r²SCAN's 1s level, for the metals too. A shift with the hole comes from the cost in total energy of taking an electron from one atom's O 1s, In 3d, Ga 2p or Zn 2p shell and out of the cell, while the valence electrons relax, without spin, and the atoms and the other core electrons are held. That cost less the 1s level's depth is set against its mean over eight O, or two atoms of that metal, drawn at random from the perfect cell, and the difference is added to the initial-state shift. A defect's cell is aligned with the perfect one on the levels of the half of the atoms that lie furthest from the defect. The atoms described are any hydroxyl's O, the nearest metal to any H on metal and, where electrons are trapped, the nearby metal or pair of metals whose spheres gain most s electrons in r²SCAN. Beside an H, those must also match the metals that hold the electrons in our DFT code. If that leaves no O or no metal, the most changed one is added, which is that within 4 Å whose 1s level the defect moves most, up or down. In, Ga and Zn count as bonded to O within 2.65, 2.35 and 2.5 Å, and to H within 2.45, 2.2 and 2.25, and H to O within 1.3.", "film's_making": "The film is modelled by 8 cubic, periodic and stoichiometric cells of 180 atoms, with no surface and no hydrogen of their own. A learned potential cooled each from a melt, at 10 K/ps from 1,900 to 700 K, at no pressure. r²SCAN relaxed the cells to zero pressure, though a cube keeps a shear stress of about 1 GPa, and aged them: it put a vacancy (neutral, and +2) or a proton at each O, or a hydride beside each metal atom, relaxed, undid that and relaxed again, and kept any form that was over 0.04 eV lower with no O–O or metal–metal bond. A wider search can still find lower ones. A sputtered or ALD film isn't made so, and its structure may differ.", "known_errors": "An initial-state shift can have the wrong sign beside a defect: in our first 450 or so defects, r²SCAN's hole added 0.4 to 1.0 eV at a hydroxyl, and took 0.3 to 1.0 eV from a metal with trapped electrons, 0.2 ± 0.1 from a hydride's metal and 0.1 ± 0.2 from an O beside a vacancy. Beside a charged defect that was alone, with no free carriers, the shifts would be roughly 0.2 eV higher for each positive charge and lower for each negative one, which can be 100% of them, and that isn't added. The few drawn atoms leave the zero of the shifts with a hole unsure by about 0.04 eV, or 8% of a shift of 0.5 eV. In five defects' cells, a cutoff of 600 eV or four k-points moved r²SCAN's shifts by at most 0.01 eV, or 2% of their mean size. Between gases, such shifts were within about 5% of those of PySCF with all electrons, though each metal had only two or three gases. No larger cell was tried, and no second code has repeated a film.", "lab_check": "Against hydroxyls' measured O 1s shifts in eight crystalline hydroxides and oxyhydroxides, r²SCAN's were 14% (0.16 eV) off on average, mostly too small, which passes our bar of 25%. LAK's and HSE06's were 12% off. In amorphous InGaZnO₄, ZnGa₂O₄ and ZnAl₂O₄, seven separations of O 1s from a metal's line, less the same in that metal's own oxide, were 92% (0.23 eV) off in r²SCAN, which misses that bar, though the sources themselves scatter by 0.1 to 0.3 eV. The shifts of metal–metal bonds in GaSe and InSe had the right sign and were 33% too small, but are too few for a test. No shift at a vacancy or a hydride was checked.", "series": "XPS shifts: oxygen vacancies in amorphous In–Ga oxide (In:Ga = 3:1)", "cell": {"name": "cell 5, site 76", "atoms_with_no_defect": "In54 Ga18 O108", "side_Å": 13.21, "film's_density_g/cm³": 6.51}, "charge": "0", "metals_about_the_vacant_site_in_the_perfect_film": "In3Ga", "atoms_within_4_Å_of_the_defect_or_described_below,_by_their_numbers_in_this_cell,_xyz_in_Å": "the vacant site: 0.00 0.00 0.00; Ga 68: -1.54 -0.33 0.38; In 13: 0.65 -0.15 -1.86; In 16: 1.01 1.99 0.66; O 118: 1.93 -1.54 -0.70; In 9: 0.47 -2.62 0.32; O 103: 1.85 1.68 -1.32; O 176: -1.38 -2.26 1.18; O 79: -2.55 1.37 -0.17; O 154: 2.58 0.59 1.23; O 170: -2.54 -1.05 -1.05; O 123: -2.03 0.18 2.16; O 109: 0.48 1.54 2.65; O 106: -0.64 1.47 -2.73; O 87: 1.08 -2.06 2.43; Ga 63: 3.33 -0.85 0.30; In 21: 1.70 -0.16 3.06; O 81: -0.41 3.52 0.28; O 102: -0.66 -1.36 -3.22; In 8: -1.70 2.92 -1.36; Ga 56: -1.91 -2.35 -2.15; Ga 59: -1.28 1.57 3.11; O 98: -0.68 -3.54 -1.34", "about_this_form": ["In r²SCAN this form's highest filled level lies over the conduction edge or within 0.3 eV of it, so in a larger cell the band may take its electrons."], "atoms": [{"line": "O 1s of atom 118", "is": "the most changed O within 4 Å", "neighbours_(and_how_many_O_each_metal_has)": "Ga at 1.86 Å (4 O), In at 2.09 Å (5 O), In at 2.22 Å (5 O)", "from_the_defect_Å": 2.57, "in_the_perfect_film": "Ga at 1.85 Å (4 O), In at 2.10 Å (6 O), In at 2.24 Å (6 O)", "moved_from_there_Å": 0.16, "initial-state_shift_in_r²SCAN_eV": 0.24, "of_which_the_change_from_the_perfect_film_eV": 0.19, "shift_with_the_hole_eV": {"r²SCAN": 0.06, "LAK": 0.05, "HSE06": 0.01}}, {"line": "Ga 2p of atom 68", "is": "a metal with a share of the trapped electrons", "neighbours": "O at 1.89, 1.91, 2.05 and 2.10 Å; nearest metal In at 3.05 Å", "from_the_defect_Å": 1.62, "in_the_perfect_film": "O at 1.85, 1.87, 1.87, 2.02 and 2.04 Å; nearest metal In at 3.11 Å", "moved_from_there_Å": 0.24, "s_electrons_gained_in_r²SCAN": 0.07, "initial-state_shift_in_r²SCAN_eV": 0.15, "of_which_the_change_from_the_perfect_film_eV": 0.46, "shift_with_the_hole_eV": {"r²SCAN": -0.56, "LAK": -0.6, "HSE06": -0.6}}, {"line": "In 3d of atom 13", "is": "a metal with a share of the trapped electrons", "neighbours": "O at 2.14, 2.22, 2.24, 2.24 and 2.26 Å; nearest metal Ga at 3.15 Å", "from_the_defect_Å": 1.98, "in_the_perfect_film": "O at 2.10, 2.13, 2.21, 2.24, 2.26 and 2.28 Å; nearest metal In at 3.12 Å", "moved_from_there_Å": 0.17, "s_electrons_gained_in_r²SCAN": 0.05, "initial-state_shift_in_r²SCAN_eV": 0.29, "of_which_the_change_from_the_perfect_film_eV": 0.25, "shift_with_the_hole_eV": {"r²SCAN": -0.26, "LAK": -0.27, "HSE06": -0.34}}], "other_atoms_within_4_Å": {"columns": "the atom (and its neighbours), its distance from the defect in Å, its initial-state shift in r²SCAN, and the change in that from the perfect film, in eV", "rows": ["In 16 (5 O, was 6 O) 2.33 0.12 0.34", "In 9 (5 O, was 6 O) 2.68 0.02 0.04", "O 103 (In4, was In5) 2.83 0.10 0.13", "O 176 (In3Ga) 2.90 -0.17 0.08", "O 79 (In3Ga) 2.90 -0.09 0.05", "O 154 (In3Ga) 2.92 0.15 0.10", "O 170 (InGa2) 2.94 -0.27 0.01", "O 123 (In2Ga2, was InGa2) 2.97 -0.08 0.07", "O 109 (In2Ga) 3.11 0.18 0.14", "O 106 (In4) 3.16 0.24 0.01", "O 87 (In4) 3.36 0.10 -0.06", "Ga 63 (4 O) 3.45 -0.04 0.09", "In 21 (5 O) 3.50 0.01 0.03", "O 81 (In3Ga) 3.55 0.19 0.05", "O 102 (In3Ga) 3.56 0.66 -0.07", "In 8 (6 O) 3.65 -0.13 -0.06", "Ga 56 (4 O) 3.71 0.22 0.01", "Ga 59 (4 O) 3.72 0.14 0.02", "O 98 (InGa2) 3.85 0.49 0.06"]}, "initial-state_shifts_in_r²SCAN_of_the_cell's_107_O": {"mean_change_from_the_perfect_film_of_the_13_within_4_Å_eV": 0.06, "greatest_eV": {"here": 1.03, "at_the_same_sites_in_the_perfect_film": 0.96}, "number_over_+0.8_eV": {"here": 1, "at_the_same_sites_in_the_perfect_film": 1}}, "mean_seconds_for_one_hole_on_16_vCPUs,_with_the_last_two_starting_from_r²SCAN's_orbitals": {"the start in PBEsol": 270, "r²SCAN": 394, "LAK": 599, "HSE06": 2448}, "run_times": ["r²SCAN ground state, with core levels and field gradients, in VASP, 2 runs (179 to 180 atoms): 562 to 622 s each on 16 vCPUs (AMD EPYC, Intel Xeon).", "single points with a core hole in r²SCAN, then LAK, then HSE06, in VASP, 3 runs (179 atoms): 3,037 to 4,254 s each on 16 vCPUs (AMD EPYC, Intel Xeon).", "LAK ground state, with core levels and field gradients, in VASP (179 atoms): 1,110 s on 16 vCPUs (AMD EPYC).", "HSE06 ground state, with core levels and field gradients, in VASP (179 atoms): 3,202 s on 16 vCPUs (AMD EPYC)."]}